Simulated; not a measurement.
{"formula": "FePd6Cu5", "space_group": "Cmmm", "property": "magnetocrystalline anisotropy and orbital moments", "method": {"name": "r²SCAN with spin–orbit coupling, in the projected form, by second variation, summed by tetrahedra", "program": "dft", "known_error": "On 20 ferromagnetic metals in our tests, given their measured structures and orders, it had the measured easy direction for 16 and the anisotropy constant within a factor of two for 10, but another order can reverse its sign. r²SCAN has no unique form for spins that can tilt. On 60 random magnets with small cells, in the DFT code but with smearing, older PAW data and coarser k-meshes, the spin–orbit part in its multicollinear form, which we trust less, differed from the projected form's by a median of 21%, and had the other sign for 6. In the projected form, second variation came within 10% of self-consistent runs for 56 of the 58 of those that had both."}, "notes": ["The anisotropy field is 2K/M, the magnetic hardness is √(K/μ₀M²), and the bound on the energy product is for a coercivity as large as that field.", "The anisotropy is for 0 K, and includes the dipolar energy. We haven't tested the orbital moments against measurements.", "An element's sites are numbered as they come in the structure.", "The remaining notes are on the crystal's structure and ground state.", "r²SCAN can give a metal moments that are too large, or that the real one lacks, and can choose the wrong order."], "values": {"anisotropy_constant_MJ_per_m3": 0.088, "anisotropy_energy_meV_per_magnetic_atom": 0.088, "easy_axis": "c", "hard_axis": "b", "direction_is_clear_of_the_k_point_error": true, "anisotropy_field_T": 0.69, "magnetic_hardness_parameter": 1.04, "bound_on_the_energy_product_kJ_per_m3": 21, "spin_magnetisation_T": 0.32, "orbital_moments_μB": {"spins along c": {"Fe": 0.057, "Pd1": 0.016, "Pd2": 0.017, "Cu1": 0.002, "Cu2": 0.002}, "spins along a": {"Fe": 0.057, "Pd1": 0.015, "Pd2": 0.017, "Cu1": 0.003, "Cu2": 0.004}}}, "structure": {"cell": {"a": 4.223, "b": 12.65, "c": 5.983}, "sites": [["Fe", "2a", 0, 0, 0], ["Pd", "4l", 0, 0.5, 0.2482], ["Pd", "8n", 0, 0.1657, 0.2498], ["Cu", "2d", 0, 0, 0.5], ["Cu", "4i", 0, 0.3319, 0], ["Cu", "4j", 0, 0.3333, 0.5]], "relaxed_in": "r²SCAN", "starting_structure": "a calculated one from the Alexandria database"}, "ground_state": {"method": "r²SCAN", "program": "dft", "energy_above_hull_meV_per_atom": 0, "magnetic_order": "ferromagnetic"}, "notes_on_the_results": {"notes": ["Spin–orbit coupling is added to the collinear state by second variation. In r²SCAN the spin moments within atomic spheres are Fe 3.55, Pd1 0.16, Pd2 0.13, Cu1 0.04, Cu2 0.03 μB.", "The easiest direction is c. Spins along a cost 0.088 meV per magnetic atom more, and along b, the hardest, 0.157. The barrier between the first two is K = 0.088 MJ/m³, to within about 0.017 from the k-points and how they are summed.", "In meV per magnetic atom, the energy along a less that along c is made of +0.090 from spin–orbit coupling in second variation with smearing, +0.015 from removing the smearing and −0.017 from the dipolar fields between the atoms (without a sample's shape). Half the change in each element's spin–orbit energy is Fe +0.015, Pd +0.108, Cu −0.029. That splits what two elements cause together equally between them, and would add up to the first part if second order were exact.", "Orbital moments are means over a site's atoms, projected on orthogonalised (Löwdin) atomic orbitals, in second variation, and positive where parallel to the atom's spin.", "The dipolar part is summed over the spin density of the run without spin–orbit coupling. It leaves out each atom's field on itself, taking an atom to be all the points that lie nearest to it.", "In its projected form, r²SCAN sees the spin density only along the direction that is being tested, so a tilt of the spins away from that direction has no exchange field.", "The finest k-mesh has 2,400 points. The directions' energies are summed on it by tetrahedra, which have no smearing but converge more slowly with the k-mesh. The density, the spin and orbital moments and the elements' shares have a Gaussian smearing of 0.1 eV. The PAW data and the cutoff, of 561 eV, are the defaults of the DFT code."]}, "run_times": {"this_property": ["r²SCAN single point (12 atoms, 300 k-points, spin-polarised): 30 s on 8 vCPUs (Intel Xeon).", "NumPy and SciPy, dipolar sum over the spin density: 4 s on 8 vCPUs (Intel Xeon).", "r²SCAN single point with force-theorem magnetic anisotropy, continued from the converged state (12 atoms, 300 k-points, 2,400-point k-mesh for the non-self-consistent bands, spin-polarised): 4.5 min on 8 vCPUs (Intel Xeon).", "Together these used 41 vCPU-minutes."]}}